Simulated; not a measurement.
{"formula": "TiAu", "space_group": "P4/nmm", "property": "relaxed structure and formation energy", "method": {"name": "r²SCAN", "program": "our DFT code", "known_error": "On alloys and other crystals with few anions or none in our tests, it missed measured formation enthalpies by 0.05 eV per atom and volumes by 1.5% on average."}, "notes": ["A learned potential took the relaxation's first steps, and DFT finished it. No distortion of lower symmetry was looked for, except any that an order of spins or orbitals brings, so the crystal may be unstable against one.", "The values with spin–orbit coupling rest on a further run, with no atom moved. All the others leave it out. In our tests on six compounds, our DFT code and VASP differed by 0.01 eV per atom on average in the coupling's effect on the formation energy.", "The hull is built from a list of measured and predicted phases of these elements, in the same method. Most of those were relaxed by a learned potential and then loosely by DFT, which in a few left the potential's cell as it was.", "In our tests the cohesive energies of 22 transition metals missed by 0.4 eV per atom on average, and a compound carries its elements' errors in proportion.", "The states at the Fermi level are averaged over about 0.1 eV.", "The formation energy is relative to ω-Ti (lower in r²SCAN than its usual form) and fcc Au.", "A real form can lie above another if it is made at high pressure or temperature. DFT can also misrank two forms, as r²SCAN puts rutile above anatase, and hcp Co above bcc."], "structure": {"origin_choice": 2, "cell": {"a": 3.326, "c": 6.085}, "sites": [["Ti", "2c", 0.25, 0.25, 0.136], ["Au", "2c", 0.25, 0.25, 0.6395]], "relaxed_in": "r²SCAN", "before_relaxation": {"source": "a calculated one from the Materials Project", "space_group": "P4/nmm", "origin_choice": 2, "cell": {"a": 3.322, "c": 6.103}, "sites": [["Ti", "2c", 0.25, 0.25, 0.1355], ["Au", "2c", 0.25, 0.25, 0.6397]]}}, "values": {"formation_energy_eV_per_atom": -0.471, "energy_above_hull_meV_per_atom": 6, "cohesive_energy_eV_per_atom": 4.52, "band_gap_eV": 0.0, "states_at_fermi_level_per_eV_per_atom": 0.51, "unenhanced_sommerfeld_coefficient_mJ_per_K2_per_mol_of_atoms": 1.19, "density_g_per_cm3": 12.08, "volume_Å3_per_atom": 16.83, "magnetic_order": "none", "formation_energy_with_spin_orbit_eV_per_atom": -0.499, "band_gap_with_spin_orbit_eV": 0.0, "states_at_fermi_level_with_spin_orbit_per_eV_per_atom": 0.52, "dimensions_of_bonding": 3, "is_polar": false, "nearest_neighbours_Å": {"Ti–Au": 2.72}, "neighbours": {"Ti": "6 Au (4 at 2.72, 1 at 3.02 and 1 at 3.06 Å) and 8 Ti (4 at 2.88 and 4 at 3.33 Å)", "Au": "6 Ti (4 at 2.72, 1 at 3.02 and 1 at 3.06 Å) and 4 Au at 2.90 Å"}, "lowest_mixture_of_other_formulas": [{"formula": "Ti3Au4", "space_group": "I4/mmm", "share_of_atoms": 0.778, "formation_energy_eV_per_atom": -0.475, "structure_is_by_analogy": true}, {"formula": "Ti3Au", "space_group": "Pm-3n", "share_of_atoms": 0.222, "formation_energy_eV_per_atom": -0.387, "structure_is_from": "the Materials Project"}], "energy_above_that_mixture_meV_per_atom": -16}, "measured": ["Measured on TiAu (Pm-3m): volume 17.23 Å³/atom (diffraction)."], "notes_on_the_results": {"notes": ["The crystal lies 6 meV per atom above another structure of this formula, one from the Materials Project in space group Pmma. That structure has a formation energy of −0.478 eV per atom and 16.8 Å³ per atom, and is listed with 4 atoms in its primitive cell. On its own mesh of k-points, that structure's gap is zero in r²SCAN (a full calculation may find another magnetic order). The Materials Project or the COD lists a sample in that space group.", "The relaxed crystal is itself among the listed phases, one from the Materials Project, and the Materials Project or the COD lists a sample in its space group.", "No lower state came from starting with parallel spins."]}, "run_times": {"relaxation_and_ground_state": ["Our DFT code, r²SCAN single point, 4 runs (4 atoms): from 2 s (486 k-points, light settings) to 11 s (486 k-points, spin-polarised, light settings) on 4 vCPUs, summing to 30 s.", "Our DFT code, r²SCAN relaxation (4 atoms, 512 k-points, 6 steps): 12 s on 4 vCPUs (AMD EPYC).", "Our DFT code, r²SCAN relaxation (4 atoms, 3,150 k-points, 9 steps): 24 s on 16 vCPUs (AMD EPYC).", "Our DFT code, r²SCAN single point with band energies (4 atoms, 648 k-points, bands at 288 k-points): 15 s on 4 vCPUs (Intel Xeon).", "Our DFT code, r²SCAN single point with density of states (4 atoms, 2,000 k-points): 19 s on 4 vCPUs (Intel Xeon).", "Our DFT code, r²SCAN+SOC single point with density of states (4 atoms, 2,000 k-points): 37 s on 16 vCPUs (AMD EPYC).", "Together these used 21 vCPU-minutes."]}}